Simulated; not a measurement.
{"material": "Al(111) on B-ended NbB₂(0001) (aluminium diboride structure)", "family": "metal films on borides", "design": {"metal": "Al(111)", "substrate": "NbB2(0001):B"}, "interface": "Al(111) on B-ended NbB₂(0001) (aluminium diboride structure)", "metal_structure": "fcc", "model": "A clean film on a clean face, at 0 K. It is strained to a common cell with at least six of its atoms to a layer, and never to a smaller one or a multiple of that, even where the two lattices match, so it usually meets the face at many different sites. The work of adhesion is the work to part them, or twice the metal's surface energy if that is less. The contact angle follows from it by the Young–Dupré equation.", "method": "r²SCAN+rVV10 with PAW at 450 eV, in the DFT code. The learned potential PET-MAD searched for the face's reconstruction and the film's placing, and DFT relaxed the lowest that it found, with the ceramic's lower half held and the film's outer layers rigid. There is no dipole correction. Each material's crystal and surface energy, and an insulator's band edges, were calculated once beforehand, and aren't among this design's timed runs.", "check_against_measurements": {"summary": "The work of adhesion was compared with published wetting, mostly read at second hand (Samsonov 1973, Passerone 2006 and 2007, and others). Nearly all is of liquid drops, whose works were divided by 0.78, the median ratio of the liquids' measured tensions to the calculated surface energies. On 18 pairs, changes were 1.21 J/m² off, against 1.36 for predicting none. All 18 were calculated to wet fully, though 13 were measured at over 90°, perhaps on oxidised faces. Each value is then twice the metal's surface energy, whatever the substrate. With one disputed pair, Cu on TiB₂, the method is no better than predicting no change. The height is unchecked. Those pairs are all on TiB₂, ZrB₂ and HfB₂, so the other borides are unchecked, as are films of Sb, Bi and compounds.", "properties": {"work of adhesion": {"bar": "missed, with an error in a change of 1.21 J/m² where at most 0.45 was allowed, and 55% of signs right where 80% were needed", "least_change_taken_as_resolved": "1.3 J/m²"}}}, "known_limit": "The work to part is the strained film's, while the metal's surface energy is the unstrained one. The contact angle, the cap on the work of adhesion and any interface energy therefore mix the two, and may be biased where the strain changes the film's area by over 5%, as it does in this cell. The size of that bias wasn't calculated.", "work_of_adhesion_J_per_m2": 2.06, "work_to_part_J_per_m2": 2.67, "work_to_part_before_sides_relax_J_per_m2": 2.8, "work_to_part_by_PET_MAD_J_per_m2": 1.94, "contact_angle_degrees": 0, "metal_surface_energy_J_per_m2": 1.03, "ceramic_surface_energy_mean_of_both_faces_J_per_m2": 3.32, "first_layer_above_highest_ceramic_atom_angstrom": 2.02, "first_layer_to_nearest_ceramic_atom": {"Al–B": {"least_angstrom": 2.19, "mean_angstrom": 2.31}, "Al–Nb": {"least_angstrom": 3.38, "mean_angstrom": 3.97}}, "in_the_top_angstrom_of_a_cell_of_the_bare_face": "2 B", "area_angstrom2": 58.2, "film_principal_strains": [-0.0309, -0.0309], "angle_as_laid_between_film_shortest_in_plane_bond_and_face_shortest_repeat_degrees": 19.1, "k_mesh": [4, 4, 1], "structure_relaxed_by_PET_MAD": {"cell_angstrom": [[-7.749, 2.684, 0.0], [-6.199, -5.369, 0.0], [0.0, 0.0, 28.309]], "elements": ["B", "B", "B", "B", "B", "B", "B", "B", "B", "B", "B", "B", "B", "B", "Nb", "Nb", "Nb", "Nb", "Nb", "Nb", "Nb", "B", "B", "B", "B", "B", "B", "B", "B", "B", "B", "B", "B", "B", "B", "Nb", "Nb", "Nb", "Nb", "Nb", "Nb", "Nb", "B", "B", "B", "B", "B", "B", "B", "B", "B", "B", "B", "B", "B", "B", "Nb", "Nb", "Nb", "Nb", "Nb", "Nb", "Nb", "Al", "Al", "Al", "Al", "Al", "Al", "Al", "Al", "Al", "Al", "Al", "Al", "Al", "Al", "Al", "Al", "Al", "Al", "Al", "Al", "Al", "Al", "Al", "Al", "Al", "Al", "Al", "Al", "Al", "Al", "Al", "Al", "Al", "Al", "Al", "Al"], "positions_angstrom": [[-4.661, 0.878, 13.739], [-9.287, -1.793, 13.741], [-7.751, -4.487, 13.767], [-6.202, -1.787, 13.635], [-12.42, -1.768, 13.751], [-3.082, -1.782, 13.748], [-7.763, 0.902, 13.717], [-9.296, -3.594, 13.718], [-7.735, -0.891, 13.78], [-6.216, -3.562, 13.734], [-4.656, -0.912, 13.759], [-10.843, -0.881, 13.736], [-1.549, -0.892, 13.632], [-6.226, 1.786, 13.733], [-10.846, -2.681, 11.984], [-9.31, 0.004, 11.992], [-7.755, -2.677, 11.996], [-6.192, 0.001, 11.996], [-4.659, -2.692, 11.992], [-3.099, 0.007, 11.995], [-6.197, -5.377, 11.99], [-4.654, 0.896, 10.336], [-9.301, -1.791, 10.335], [-7.751, -4.473, 10.343], [-6.201, -1.789, 10.337], [-12.398, -1.788, 10.335], [-3.101, -1.79, 10.341], [-7.751, 0.894, 10.339], [-9.304, -3.581, 10.335], [-7.75, -0.895, 10.343], [-6.202, -3.579, 10.34], [-4.65, -0.896, 10.341], [-10.849, -0.896, 10.334], [-1.551, -0.895, 10.337], [-6.201, 1.792, 10.335], [-10.849, -2.684, 8.665], [-9.299, -0.0, 8.665], [-7.749, -2.684, 8.665], [-6.199, -0.0, 8.665], [-4.65, -2.684, 8.665], [-3.1, -0.0, 8.665], [0.0, 0.0, 8.665], [-4.65, 0.895, 6.991], [-9.3, -1.79, 6.991], [-7.75, -4.474, 6.991], [-6.2, -1.79, 6.991], [-12.399, -1.79, 6.991], [-3.1, -1.79, 6.991], [-7.75, 0.895, 6.991], [-9.298, -3.579, 6.991], [-7.749, -0.894, 6.991], [-6.199, -3.579, 6.991], [-4.649, -0.894, 6.991], [-10.848, -0.894, 6.991], [-1.549, -0.894, 6.991], [-6.199, 1.79, 6.991], [-10.849, -2.684, 5.5], [-9.299, 0.0, 5.5], [-7.749, -2.684, 5.5], [-6.199, 0.0, 5.5], [-4.65, -2.684, 5.5], [-3.1, 0.0, 5.5], [-6.199, -5.369, 5.5], [-10.956, -2.686, 15.337], [-8.898, -0.912, 15.826], [-13.1, -4.42, 15.833], [-8.424, -3.625, 15.847], [-6.344, -1.777, 15.812], [-10.512, -5.364, 15.858], [-13.565, -1.743, 15.81], [-11.462, 0.032, 15.793], [-15.644, -3.566, 15.819], [-12.527, -2.968, 18.088], [-10.485, -1.205, 18.067], [-14.608, -4.764, 18.161], [-9.977, -3.861, 18.119], [-7.902, -2.079, 18.144], [-12.031, -5.66, 18.147], [-15.132, -2.079, 18.153], [-13.062, -0.297, 18.129], [-17.198, -3.886, 18.16], [-14.098, -3.274, 20.506], [-12.031, -1.484, 20.506], [-9.965, 0.306, 20.506], [-11.514, -4.168, 20.506], [-9.448, -2.379, 20.506], [-7.382, -0.589, 20.506], [-8.931, -5.063, 20.506], [-6.865, -3.274, 20.506], [-4.798, -1.484, 20.506], [-10.998, -2.677, 22.809], [-8.931, -0.887, 22.809], [-13.064, -4.467, 22.809], [-8.415, -3.572, 22.809], [-6.348, -1.782, 22.809], [-10.481, -5.361, 22.809], [-13.581, -1.782, 22.809], [-11.514, 0.007, 22.809], [-15.647, -3.572, 22.809]]}, "structure_relaxed_by_DFT": {"cell_angstrom": [[-7.749, 2.684, 0.0], [-6.199, -5.369, 0.0], [0.0, 0.0, 28.309]], "elements": ["B", "B", "B", "B", "B", "B", "B", "B", "B", "B", "B", "B", "B", "B", "Nb", "Nb", "Nb", "Nb", "Nb", "Nb", "Nb", "B", "B", "B", "B", "B", "B", "B", "B", "B", "B", "B", "B", "B", "B", "Nb", "Nb", "Nb", "Nb", "Nb", "Nb", "Nb", "B", "B", "B", "B", "B", "B", "B", "B", "B", "B", "B", "B", "B", "B", "Nb", "Nb", "Nb", "Nb", "Nb", "Nb", "Nb", "Al", "Al", "Al", "Al", "Al", "Al", "Al", "Al", "Al", "Al", "Al", "Al", "Al", "Al", "Al", "Al", "Al", "Al", "Al", "Al", "Al", "Al", "Al", "Al", "Al", "Al", "Al", "Al", "Al", "Al", "Al", "Al", "Al", "Al", "Al", "Al"], "positions_angstrom": [[-4.664, 0.879, 13.683], [-9.3, -1.787, 13.688], [-7.771, -4.487, 13.703], [-6.213, -1.79, 13.593], [-12.422, -1.784, 13.689], [-3.101, -1.793, 13.684], [-7.763, 0.902, 13.68], [-9.306, -3.593, 13.666], [-7.755, -0.894, 13.729], [-6.221, -3.577, 13.705], [-4.664, -0.901, 13.71], [-10.86, -0.886, 13.668], [-1.566, -0.896, 13.588], [-6.227, 1.788, 13.67], [-10.854, -2.686, 11.943], [-9.315, 0.006, 11.965], [-7.76, -2.679, 11.973], [-6.198, -0.004, 11.97], [-4.668, -2.693, 11.97], [-3.102, 0.002, 11.962], [-6.21, -5.381, 11.963], [-4.657, 0.895, 10.325], [-9.302, -1.793, 10.326], [-7.754, -4.473, 10.33], [-6.203, -1.79, 10.323], [-12.401, -1.787, 10.326], [-3.102, -1.792, 10.329], [-7.752, 0.895, 10.328], [-9.308, -3.583, 10.323], [-7.755, -0.899, 10.332], [-6.205, -3.578, 10.33], [-4.657, -0.897, 10.33], [-10.852, -0.897, 10.324], [-1.555, -0.897, 10.322], [-6.207, 1.792, 10.325], [-10.849, -2.684, 8.665], [-9.299, 0.0, 8.665], [-7.749, -2.684, 8.665], [-6.199, 0.0, 8.665], [-4.65, -2.684, 8.665], [-3.1, 0.0, 8.665], [0.0, 0.0, 8.665], [-4.65, 0.895, 6.991], [-9.3, -1.79, 6.991], [-7.75, -4.474, 6.991], [-6.2, -1.79, 6.991], [-12.399, -1.79, 6.991], [-3.1, -1.79, 6.991], [-7.75, 0.895, 6.991], [-9.298, -3.579, 6.991], [-7.749, -0.894, 6.991], [-6.199, -3.579, 6.991], [-4.649, -0.894, 6.991], [-10.848, -0.894, 6.991], [-1.549, -0.894, 6.991], [-6.199, 1.79, 6.991], [-10.849, -2.684, 5.5], [-9.299, 0.0, 5.5], [-7.749, -2.684, 5.5], [-6.199, 0.0, 5.5], [-4.65, -2.684, 5.5], [-3.1, 0.0, 5.5], [-6.199, -5.369, 5.5], [-10.936, -2.683, 15.317], [-8.856, -0.935, 15.821], [-13.048, -4.43, 15.807], [-8.38, -3.619, 15.814], [-6.291, -1.783, 15.784], [-10.474, -5.362, 15.824], [-13.498, -1.738, 15.817], [-11.393, 0.018, 15.802], [-15.591, -3.567, 15.779], [-12.491, -2.969, 18.105], [-10.454, -1.21, 18.1], [-14.57, -4.762, 18.163], [-9.949, -3.857, 18.107], [-7.867, -2.076, 18.171], [-12.001, -5.665, 18.172], [-15.1, -2.073, 18.159], [-13.037, -0.287, 18.169], [-17.164, -3.879, 18.17], [-14.089, -3.269, 20.515], [-12.022, -1.48, 20.515], [-9.956, 0.31, 20.515], [-11.506, -4.164, 20.515], [-9.439, -2.374, 20.515], [-7.372, -0.585, 20.515], [-8.922, -5.059, 20.515], [-6.856, -3.269, 20.515], [-4.789, -1.48, 20.515], [-10.989, -2.673, 22.818], [-8.922, -0.883, 22.818], [-13.055, -4.462, 22.818], [-8.406, -3.567, 22.818], [-6.339, -1.778, 22.818], [-10.472, -5.357, 22.818], [-13.572, -1.778, 22.818], [-11.506, 0.012, 22.818], [-15.638, -3.567, 22.818]]}, "work_of_adhesion_is_capped": "The calculated work to part is larger than the metal's own work of cohesion, so the work of adhesion is the latter. The work to part is the interface's, and a margin of under about 0.1 J/m² doesn't settle which would break first.", "run_times": ["search of a film's placings with PET-MAD (99 atoms): 46 s on 16 vCPUs (AMD EPYC).", "r²SCAN+rVV10 relaxation of a slab, 5 runs (36 to 99 atoms): 19 to 136 s each on 16 vCPUs (AMD EPYC, Intel Xeon)."]}